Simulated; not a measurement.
{"material": "RhSb on Ge(001)", "family": "metallic compounds on silicon and germanium", "design": {"semiconductor": "Ge", "face": "(001)", "contact": "RhSb"}, "name": "RhSb on Ge(001)", "semiconductor": "Ge", "semiconductor_face": "(001)", "contact": "RhSb", "contact_structure": "relaxed from COD 9009911", "contact_space_group": "Pnma", "spin": "none, so any magnetic order is left out", "terminating_element": null, "segregated_element": null, "method": "Periodic cells of alternating semiconductor and contact, each with two interfaces and its own orientation of the contact, which takes the strain. The learned potential PET-MAD chose each cell's endings and arrangement. Our DFT code then relaxed all but the semiconductor's middle in r²SCAN (PAW, 480 eV). A barrier joins r²SCAN's Fermi level to the bulk's HSE06 band edges through the electrostatic potential in that middle, with spin–orbit coupling in the valence edge. It and the interface energy are means of the cell's two interfaces. The interface energy is against the bulk semiconductor and the strained contact, whose strain energy is the learned potential's, at the chemical potentials given, which are in the middle of any range that is left free, and against the pure element for any added atoms. That with no reservoir has each cell at the potentials that favour it least, of those that the two crystals allow. A relaxation has settled once its forces are under 0.12 eV/Å and the next step promises under 0.03 eV, or once they are under 0.35 eV/Å and two steps have gained under 0.03 eV.", "check_against_measurements": {"summary": "This method failed its comparison with measurements on such contacts. Against published barriers of 12 compound contacts on Si and Ge, half of them sputtered nitrides and most with one reading, it was 0.30 eV off (root mean square). The difference between two contacts was 0.36 eV off, which is worse than the 0.26 eV of predicting none, and had the right sign in only 7 of 18 pairs that differ by 0.2 eV or more. Three of the nitrides, including the worst miss, had an amorphous layer at the interface, which the calculation lacks, but it fails without them too. SiGe and interface energies are unchecked. So these values are this method's, and aren't known to be a real contact's.", "properties": {}}, "known_limit": "In the comparison with measurements, six of the seven contacts on Ge whose electron barriers were calculated under 0.35 eV measure 0.49 to 0.60 eV. So a low calculated electron barrier on Ge, or a high one for holes, is probably not a real contact's.", "notes": ["every interface is clean and at 0 K; the search lets the outer 3 to 4 Å of each crystal mix, which for a reactive metal can take up most or all of the contact, as that may be only 11 Å thick", "the search is short and can miss the lowest arrangement, and the barriers have no image lowering or band bending", "the k-mesh is shifted to leave out the zone's centre, so states at a band's very edge aren't sampled; a negative barrier means that the Fermi level lies in the band, and its size is rough", "VASP supplied the band edges' small steps from the k-mesh to the true extrema, and the spin–orbit shift"], "caution": "Some of these results are doubtful; see the notes after them.", "electron_barrier_eV": 0.69, "hole_barrier_eV": -0.04, "hse06_band_gap_eV": 0.65, "interface_energy_J_per_m2": 0.58, "interface_energy_with_no_reservoir_J_per_m2": 0.95, "values_are": "means over the cells", "cells_without_a_result": 0, "barrier_standard_error_eV": 0.08, "barrier_standard_error_is": "from the 0.14 eV by which such a contact's cells usually scatter", "chemical_potentials_against_the_elements_eV": {"Ge": 0.0, "Rh": -0.52, "Sb": -0.52}, "cells": [{"contact_face": "(001)", "contact_strains_percent": [-2.6, -5.4], "area_angstrom2": 64.4, "formula": "Ge71Rh40Sb30", "electron_barrier_eV": 0.7, "hole_barrier_eV": -0.05, "interface_energy_J_per_m2": 0.33, "k_mesh": [6, 2, 1], "largest_force_eV_per_angstrom": 0.102, "relaxation_settled": true, "thickest_mixed_layer_angstrom": 1.8, "contact_atoms": 70, "contact_atoms_over_3.6_angstrom_from_the_semiconductors": 46, "structure_from_the_learned_potential": {"lattice_angstrom": [[4.013, 4.013, 0.0], [-8.027, 8.027, 0.0], [2.024, 0.212, 44.601]], "species": ["Sb", "Sb", "Sb", "Sb", "Sb", "Sb", "Rh", "Rh", "Rh", "Rh", "Rh", "Rh", "Ge", "Ge", "Ge", "Rh", "Ge", "Ge", "Rh", "Ge", "Ge", "Ge", "Ge", "Ge", "Ge", "Ge", "Ge", "Ge", "Ge", "Ge", "Ge", "Ge", "Ge", "Ge", "Ge", "Ge", "Ge", "Ge", "Ge", "Ge", "Ge", "Ge", "Ge", "Ge", "Ge", "Ge", "Ge", "Ge", "Ge", "Ge", "Ge", "Ge", "Ge", "Ge", "Ge", "Ge", "Ge", "Ge", "Ge", "Ge", "Ge", "Ge", "Ge", "Ge", "Ge", "Ge", "Ge", "Ge", "Ge", "Ge", "Ge", "Ge", "Ge", "Ge", "Ge", "Ge", "Ge", "Ge", "Ge", "Ge", "Rh", "Rh", "Rh", "Ge", "Ge", "Ge", "Ge", "Ge", "Rh", "Rh", "Rh", "Rh", "Rh", "Sb", "Sb", "Sb", "Sb", "Sb", "Sb", "Rh", "Rh", "Rh", "Rh", "Rh", "Rh", "Sb", "Sb", "Sb", "Sb", "Sb", "Sb", "Rh", "Rh", "Rh", "Rh", "Rh", "Rh", "Sb", "Sb", "Sb", "Sb", "Sb", "Sb", "Rh", "Rh", "Rh", "Rh", "Rh", "Rh", "Sb", "Sb", "Sb", "Sb", "Sb", "Sb", "Rh", "Rh", "Rh", "Rh", "Rh", "Rh"], "cartesian_positions_angstrom": [[0.544, 6.807, -16.566], [-2.115, 9.566, -16.529], [3.111, 4.066, -16.412], [-0.257, 3.31, -15.484], [-2.974, 5.962, -15.479], [-5.676, 8.739, -15.355], [-0.541, 5.716, -14.429], [-3.201, 8.408, -14.437], [2.069, 3.092, -14.209], [-2.559, 3.695, -14.052], [-5.196, 6.386, -13.976], [0.011, 1.077, -13.962], [-0.992, 7.988, -13.385], [-3.595, 10.756, -13.362], [1.69, 5.366, -13.305], [-2.569, 6.136, -12.481], [-0.788, 4.294, -12.329], [-4.262, 7.772, -12.215], [0.136, 6.516, -11.663], [0.116, 2.045, -11.656], [-4.042, 9.924, -11.109], [-3.986, 4.912, -10.985], [-1.986, 2.038, -10.17], [-1.699, 6.13, -10.044], [1.903, 2.093, -9.92], [-1.954, 9.937, -9.838], [-1.932, 4.027, -8.658], [1.979, 4.128, -8.57], [-6.03, 8.045, -8.54], [-2.052, 7.98, -8.416], [-3.951, 4.011, -7.154], [3.986, 4.019, -7.131], [-0.003, 4.051, -7.122], [-4.06, 8.006, -7.05], [0.002, 2.024, -5.7], [0.012, 6.04, -5.686], [-4.017, 5.985, -5.673], [-4.021, 10.047, -5.679], [-2.007, 10.033, -4.257], [2.007, 2.007, -4.257], [2.007, 6.02, -4.257], [-2.007, 6.02, -4.257], [-6.02, 8.027, -2.838], [2.007, 4.013, -2.838], [-2.007, 4.013, -2.838], [-2.007, 8.027, -2.838], [0.0, 8.027, -1.419], [-4.013, 8.027, -1.419], [4.013, 4.013, -1.419], [0.0, 4.013, -1.419], [-4.013, 6.02, 0.0], [-4.013, 10.033, 0.0], [0.0, 2.007, 0.0], [0.0, 6.02, 0.0], [2.007, 6.02, 1.419], [-2.007, 6.02, 1.419], [-2.007, 10.033, 1.419], [2.007, 2.007, 1.419], [-2.007, 4.013, 2.838], [-2.007, 8.027, 2.838], [-6.02, 8.027, 2.838], [2.007, 4.013, 2.838], [4.013, 4.013, 4.257], [0.0, 4.013, 4.257], [0.0, 8.027, 4.257], [-4.013, 8.027, 4.257], [-0.028, 1.996, 5.722], [-0.171, 5.987, 5.662], [-3.973, 6.037, 5.694], [-3.884, 10.058, 5.682], [-5.911, 9.951, 7.021], [1.809, 6.04, 7.033], [-5.887, 6.111, 7.204], [-2.086, 5.938, 7.285], [1.83, 3.948, 8.308], [-1.679, 8.068, 8.593], [-2.85, 3.824, 8.65], [-5.338, 8.176, 8.64], [0.382, 3.015, 10.056], [-0.728, 0.72, 10.063], [-3.403, 8.796, 10.281], [-6.442, 8.759, 10.712], [-1.915, 2.932, 10.803], [-3.489, 4.952, 10.95], [-5.697, 6.414, 10.975], [0.67, 5.232, 11.795], [-4.861, 10.23, 11.822], [-2.299, 7.451, 11.913], [3.035, 4.521, 12.503], [0.687, 2.891, 12.55], [-1.669, 5.145, 12.646], [-4.61, 7.929, 12.741], [0.001, 7.415, 12.782], [-1.565, 2.852, 13.939], [-6.832, 8.458, 13.942], [-4.127, 5.712, 14.018], [1.831, 3.648, 14.89], [-3.627, 8.904, 15.016], [-0.932, 6.227, 15.049], [-3.841, 11.296, 16.121], [1.444, 5.93, 16.217], [-1.246, 8.676, 16.176], [-5.959, 9.41, 16.29], [-0.494, 3.865, 16.265], [-3.192, 6.616, 16.358], [-5.566, 7.005, 17.471], [-0.274, 1.529, 17.503], [-2.899, 4.235, 17.475], [-4.841, 10.359, 18.519], [0.471, 4.956, 18.531], [-2.143, 7.702, 18.551], [-4.529, 7.982, 19.766], [0.814, 2.604, 19.751], [-1.888, 5.318, 19.744], [-2.541, 10.012, 19.778], [2.793, 4.633, 19.823], [0.164, 7.282, 19.81], [-6.861, 8.331, 21.028], [-1.494, 3.0, 21.028], [-4.214, 5.633, 21.023], [-3.549, 8.963, 22.063], [1.79, 3.6, 22.085], [-0.877, 6.302, 22.08], [-3.848, 11.314, 23.31], [1.483, 5.962, 23.31], [-1.229, 8.661, 23.333], [-5.863, 9.312, 23.327], [-0.541, 3.975, 23.339], [-3.211, 6.628, 23.318], [-5.548, 6.97, 24.603], [-0.201, 1.604, 24.55], [-2.923, 4.256, 24.563], [-4.795, 10.363, 25.601], [0.516, 4.991, 25.624], [-2.222, 7.656, 25.625], [-4.599, 8.051, 26.881], [0.871, 2.558, 26.815], [-1.853, 5.29, 26.772], [-2.507, 9.956, 26.936], [2.823, 4.625, 26.872], [0.107, 7.342, 26.946]]}, "structure_relaxed_in_r2scan": {"lattice_angstrom": [[4.013, 4.013, 0.0], [-8.027, 8.027, 0.0], [2.036, 0.228, 44.472]], "species": ["Sb", "Sb", "Sb", "Sb", "Sb", "Sb", "Rh", "Rh", "Rh", "Rh", "Rh", "Rh", "Ge", "Ge", "Ge", "Rh", "Ge", "Ge", "Rh", "Ge", "Ge", "Ge", "Ge", "Ge", "Ge", "Ge", "Ge", "Ge", "Ge", "Ge", "Ge", "Ge", "Ge", "Ge", "Ge", "Ge", "Ge", "Ge", "Ge", "Ge", "Ge", "Ge", "Ge", "Ge", "Ge", "Ge", "Ge", "Ge", "Ge", "Ge", "Ge", "Ge", "Ge", "Ge", "Ge", "Ge", "Ge", "Ge", "Ge", "Ge", "Ge", "Ge", "Ge", "Ge", "Ge", "Ge", "Ge", "Ge", "Ge", "Ge", "Ge", "Ge", "Ge", "Ge", "Ge", "Ge", "Ge", "Ge", "Ge", "Ge", "Rh", "Rh", "Rh", "Ge", "Ge", "Ge", "Ge", "Ge", "Rh", "Rh", "Rh", "Rh", "Rh", "Sb", "Sb", "Sb", "Sb", "Sb", "Sb", "Rh", "Rh", "Rh", "Rh", "Rh", "Rh", "Sb", "Sb", "Sb", "Sb", "Sb", "Sb", "Rh", "Rh", "Rh", "Rh", "Rh", "Rh", "Sb", "Sb", "Sb", "Sb", "Sb", "Sb", "Rh", "Rh", "Rh", "Rh", "Rh", "Rh", "Sb", "Sb", "Sb", "Sb", "Sb", "Sb", "Rh", "Rh", "Rh", "Rh", "Rh", "Rh"], "cartesian_positions_angstrom": [[0.616, 6.888, -16.56], [-2.032, 9.628, -16.535], [3.094, 4.042, -16.352], [-0.294, 3.2, -15.462], [-2.955, 5.951, -15.477], [-5.712, 8.721, -15.306], [-0.493, 5.628, -14.493], [-3.206, 8.45, -14.505], [2.045, 3.095, -14.198], [-2.58, 3.69, -14.066], [-5.124, 6.343, -13.993], [0.011, 1.062, -13.888], [-1.016, 7.934, -13.432], [-3.558, 10.746, -13.344], [1.708, 5.365, -13.213], [-2.524, 6.091, -12.498], [-0.733, 4.302, -12.31], [-4.224, 7.756, -12.243], [0.129, 6.556, -11.638], [0.088, 2.058, -11.592], [-4.049, 9.92, -11.102], [-4.04, 4.977, -11.03], [-2.019, 2.05, -10.115], [-1.689, 6.112, -10.041], [1.898, 2.071, -9.892], [-1.976, 9.962, -9.81], [-1.944, 4.033, -8.617], [1.967, 4.122, -8.553], [-6.034, 8.05, -8.509], [-2.052, 7.971, -8.424], [-3.971, 4.01, -7.135], [3.976, 4.019, -7.12], [-0.005, 4.045, -7.096], [-4.056, 8.009, -7.048], [0.0, 2.017, -5.688], [0.012, 6.04, -5.676], [-4.02, 5.99, -5.671], [-4.019, 10.047, -5.676], [-2.007, 10.033, -4.257], [2.007, 2.007, -4.257], [2.007, 6.02, -4.257], [-2.007, 6.02, -4.257], [-6.02, 8.027, -2.838], [2.007, 4.013, -2.838], [-2.007, 4.013, -2.838], [-2.007, 8.027, -2.838], [0.0, 8.027, -1.419], [-4.013, 8.027, -1.419], [4.013, 4.013, -1.419], [0.0, 4.013, -1.419], [-4.013, 6.02, 0.0], [-4.013, 10.033, 0.0], [0.0, 2.007, 0.0], [0.0, 6.02, 0.0], [2.007, 6.02, 1.419], [-2.007, 6.02, 1.419], [-2.007, 10.033, 1.419], [2.007, 2.007, 1.419], [-2.007, 4.013, 2.838], [-2.007, 8.027, 2.838], [-6.02, 8.027, 2.838], [2.007, 4.013, 2.838], [4.013, 4.013, 4.257], [0.0, 4.013, 4.257], [0.0, 8.027, 4.257], [-4.013, 8.027, 4.257], [-0.029, 1.999, 5.72], [-0.164, 5.982, 5.659], [-3.986, 6.035, 5.688], [-3.891, 10.053, 5.674], [-5.91, 9.944, 7.019], [1.812, 6.04, 7.039], [-5.904, 6.087, 7.199], [-2.088, 5.923, 7.279], [1.84, 3.949, 8.305], [-1.715, 8.034, 8.58], [-2.837, 3.827, 8.665], [-5.4, 8.153, 8.649], [0.396, 3.008, 10.05], [-0.75, 0.757, 10.082], [-3.415, 8.801, 10.275], [-6.442, 8.789, 10.756], [-1.902, 2.943, 10.868], [-3.508, 4.965, 10.944], [-5.678, 6.415, 10.998], [0.668, 5.24, 11.783], [-4.82, 10.242, 11.87], [-2.235, 7.498, 11.867], [3.13, 4.515, 12.51], [0.724, 2.91, 12.552], [-1.671, 5.192, 12.612], [-4.604, 7.958, 12.733], [0.035, 7.451, 12.855], [-1.52, 2.897, 13.917], [-6.788, 8.468, 13.989], [-4.14, 5.766, 14.018], [1.77, 3.609, 14.912], [-3.609, 8.948, 14.984], [-1.028, 6.154, 15.037], [-3.867, 11.324, 16.091], [1.414, 5.972, 16.11], [-1.217, 8.645, 16.098], [-5.925, 9.373, 16.399], [-0.516, 3.901, 16.373], [-3.246, 6.664, 16.431], [-5.638, 6.936, 17.481], [-0.329, 1.509, 17.478], [-2.948, 4.223, 17.462], [-4.768, 10.442, 18.53], [0.534, 5.036, 18.519], [-2.091, 7.786, 18.538], [-4.528, 7.998, 19.655], [0.838, 2.623, 19.612], [-1.872, 5.361, 19.61], [-2.542, 10.019, 19.907], [2.804, 4.672, 19.897], [0.183, 7.318, 19.851], [-6.796, 8.421, 21.008], [-1.434, 3.092, 20.967], [-4.135, 5.704, 20.991], [-3.673, 8.856, 22.057], [1.722, 3.529, 22.043], [-0.909, 6.285, 22.018], [-3.831, 11.301, 23.153], [1.499, 5.922, 23.11], [-1.293, 8.705, 23.166], [-5.895, 9.35, 23.443], [-0.591, 3.994, 23.36], [-3.166, 6.559, 23.366], [-5.552, 6.949, 24.549], [-0.281, 1.561, 24.491], [-3.042, 4.137, 24.456], [-4.655, 10.487, 25.554], [0.56, 5.004, 25.524], [-2.193, 7.726, 25.544], [-4.653, 8.135, 26.76], [0.971, 2.487, 26.642], [-1.849, 5.306, 26.516], [-2.439, 9.932, 26.938], [2.78, 4.692, 26.894], [0.137, 7.349, 26.895]]}}, {"contact_face": "(001)", "contact_strains_percent": [3.4, 0.4], "area_angstrom2": 96.6, "formula": "Ge109Rh32Sb29", "electron_barrier_eV": 0.69, "hole_barrier_eV": -0.04, "interface_energy_J_per_m2": 0.71, "k_mesh": [4, 2, 1], "largest_force_eV_per_angstrom": 0.063, "relaxation_settled": true, "thickest_mixed_layer_angstrom": 1.3, "contact_atoms": 61, "contact_atoms_over_3.6_angstrom_from_the_semiconductors": 31, "structure_from_the_learned_potential": {"lattice_angstrom": [[8.027, 0.0, 0.0], [0.0, 12.04, 0.0], [-0.016, -5.223, 37.944]], "species": ["Sb", "Sb", "Sb", "Sb", "Sb", "Sb", "Sb", "Sb", "Rh", "Rh", "Rh", "Rh", "Rh", "Rh", "Rh", "Ge", "Ge", "Sb", "Sb", "Ge", "Ge", "Rh", "Ge", "Ge", "Ge", "Ge", "Ge", "Ge", "Ge", "Ge", "Ge", "Ge", "Ge", "Ge", "Ge", "Ge", "Ge", "Ge", "Ge", "Ge", "Ge", "Ge", "Ge", "Ge", "Ge", "Ge", "Ge", "Ge", "Ge", "Ge", "Ge", "Ge", "Ge", "Ge", "Ge", "Ge", "Ge", "Ge", "Ge", "Ge", "Ge", "Ge", "Ge", "Ge", "Ge", "Ge", "Ge", "Ge", "Ge", "Ge", "Ge", "Ge", "Ge", "Ge", "Ge", "Ge", "Ge", "Ge", "Ge", "Ge", "Ge", "Ge", "Ge", "Ge", "Ge", "Ge", "Ge", "Ge", "Ge", "Ge", "Ge", "Ge", "Ge", "Ge", "Ge", "Ge", "Ge", "Ge", "Ge", "Ge", "Ge", "Ge", "Ge", "Ge", "Ge", "Ge", "Ge", "Ge", "Ge", "Ge", "Ge", "Ge", "Ge", "Ge", "Ge", "Ge", "Ge", "Ge", "Ge", "Ge", "Ge", "Ge", "Ge", "Ge", "Rh", "Ge", "Ge", "Sb", "Sb", "Ge", "Rh", "Sb", "Rh", "Rh", "Rh", "Rh", "Rh", "Rh", "Sb", "Sb", "Sb", "Sb", "Sb", "Sb", "Sb", "Sb", "Rh", "Rh", "Rh", "Rh", "Rh", "Rh", "Rh", "Rh", "Sb", "Sb", "Sb", "Sb", "Sb", "Sb", "Sb", "Sb", "Rh", "Rh", "Rh", "Rh", "Rh", "Rh", "Rh", "Rh"], "cartesian_positions_angstrom": [[4.023, 9.951, -15.69], [8.033, 3.95, -15.752], [4.026, 3.933, -15.683], [8.03, 10.106, -15.601], [6.008, 7.54, -14.468], [2.036, 7.542, -14.456], [6.04, 1.436, -14.424], [2.01, 1.446, -14.417], [8.034, 5.79, -13.871], [4.023, 5.865, -13.81], [4.02, 11.717, -13.819], [8.036, 2.813, -13.342], [4.029, 2.761, -13.287], [8.037, 11.819, -13.045], [8.032, 8.868, -13.17], [5.982, 10.404, -12.812], [2.062, 10.403, -12.81], [2.03, 4.483, -12.585], [6.021, 4.486, -12.584], [4.017, 7.345, -11.584], [8.028, 6.899, -11.563], [4.021, 10.17, -11.436], [4.02, 0.954, -11.428], [8.032, 1.479, -11.282], [8.032, 10.232, -11.003], [2.08, 6.214, -10.249], [5.948, 6.216, -10.246], [2.088, 1.81, -10.004], [5.952, 1.812, -10.002], [5.835, 10.081, -9.821], [2.206, 10.08, -9.822], [5.992, 4.055, -8.786], [2.048, 4.054, -8.789], [6.034, 8.02, -8.504], [2.003, 8.019, -8.507], [2.019, 12.043, -8.371], [6.019, 12.045, -8.37], [8.034, 4.026, -7.285], [4.018, 4.041, -7.237], [4.018, 8.004, -7.094], [8.032, 8.014, -7.086], [8.032, 12.041, -7.008], [4.018, 0.015, -6.992], [4.014, 2.07, -5.688], [4.014, 5.994, -5.7], [4.014, 10.011, -5.656], [0.001, 2.065, -5.706], [0.001, 5.982, -5.718], [0.001, 10.014, -5.649], [6.02, 10.033, -4.257], [6.02, 2.007, -4.257], [6.02, 6.02, -4.257], [2.007, 10.033, -4.257], [2.007, 2.007, -4.257], [2.007, 6.02, -4.257], [6.02, 12.04, -2.838], [6.02, 4.013, -2.838], [6.02, 8.027, -2.838], [2.007, 12.04, -2.838], [2.007, 4.013, -2.838], [2.007, 8.027, -2.838], [0.0, 8.027, -1.419], [0.0, 0.0, -1.419], [0.0, 4.013, -1.419], [4.013, 8.027, -1.419], [4.013, 0.0, -1.419], [4.013, 4.013, -1.419], [0.0, 10.033, 0.0], [0.0, 2.007, 0.0], [0.0, 6.02, 0.0], [4.013, 10.033, 0.0], [4.013, 2.007, 0.0], [4.013, 6.02, 0.0], [2.007, 6.02, 1.419], [2.007, 10.033, 1.419], [2.007, 2.007, 1.419], [6.02, 6.02, 1.419], [6.02, 10.033, 1.419], [6.02, 2.007, 1.419], [2.007, 8.027, 2.838], [2.007, 12.04, 2.838], [2.007, 4.013, 2.838], [6.02, 8.027, 2.838], [6.02, 12.04, 2.838], [6.02, 4.013, 2.838], [4.013, 4.013, 4.257], [4.013, 8.027, 4.257], [4.013, 0.0, 4.257], [8.027, 4.013, 4.257], [8.027, 8.027, 4.257], [8.027, 0.0, 4.257], [4.01, 6.03, 5.72], [4.01, 10.007, 5.681], [4.014, 2.021, 5.658], [8.024, 6.03, 5.717], [8.021, 10.007, 5.679], [8.018, 2.022, 5.657], [2.001, 2.045, 7.056], [6.016, 2.04, 7.071], [2.0, 9.969, 7.105], [6.016, 9.971, 7.107], [6.018, 6.051, 7.172], [2.0, 6.032, 7.179], [1.997, 12.042, 8.381], [6.018, 12.032, 8.399], [6.015, 4.02, 8.557], [1.994, 3.998, 8.574], [2.0, 8.024, 8.678], [6.022, 8.033, 8.686], [3.996, 12.017, 9.743], [0.004, 12.016, 9.759], [4.013, 4.002, 10.0], [8.006, 3.991, 10.016], [4.004, 8.061, 10.184], [0.004, 8.068, 10.2], [4.198, 1.873, 11.26], [7.813, 1.864, 11.29], [4.047, 10.259, 11.424], [7.997, 10.271, 11.461], [4.006, 5.947, 11.591], [8.003, 5.943, 11.6], [2.006, 1.722, 12.489], [2.035, 10.886, 12.782], [5.999, 11.02, 12.798], [5.982, 1.438, 12.832], [1.994, 5.361, 12.988], [5.996, 5.349, 13.009], [8.021, 7.825, 14.001], [4.025, 7.83, 14.006], [4.091, 1.957, 14.223], [1.999, 3.405, 14.5], [7.877, 1.725, 14.469], [5.961, 3.605, 14.775], [6.028, 9.482, 14.779], [2.012, 9.482, 14.817], [2.207, 0.489, 14.948], [2.0, 6.505, 15.274], [6.017, 6.525, 15.278], [4.059, 10.796, 15.895], [0.019, 4.776, 15.941], [3.948, 4.763, 15.948], [8.027, 10.736, 15.943], [2.036, 2.286, 17.069], [5.986, 2.276, 17.124], [6.018, 8.34, 17.192], [2.002, 8.357, 17.2], [3.99, 0.578, 17.792], [3.994, 6.606, 17.813], [8.045, 0.6, 17.771], [8.03, 6.604, 17.831], [4.01, 9.63, 18.443], [3.984, 3.585, 18.452], [8.02, 9.621, 18.475], [8.015, 3.579, 18.418], [1.996, 11.36, 19.112], [1.998, 5.322, 19.113], [6.02, 11.378, 19.094], [6.008, 5.31, 19.084], [3.999, 1.735, 20.292], [4.006, 7.776, 20.28], [8.029, 1.763, 20.308], [8.019, 7.738, 20.31], [1.984, 3.499, 20.987], [2.0, 9.499, 20.95], [6.02, 3.5, 20.97], [6.012, 9.506, 20.939], [1.994, 0.476, 21.605], [2.055, 6.494, 21.574], [6.029, 0.483, 21.58], [5.957, 6.492, 21.553]]}, "structure_relaxed_in_r2scan": {"lattice_angstrom": [[8.027, 0.0, 0.0], [0.0, 12.04, 0.0], [-0.022, -5.192, 37.913]], "species": ["Sb", "Sb", "Sb", "Sb", "Sb", "Sb", "Sb", "Sb", "Rh", "Rh", "Rh", "Rh", "Rh", "Rh", "Rh", "Ge", "Ge", "Sb", "Sb", "Ge", "Ge", "Rh", "Ge", "Ge", "Ge", "Ge", "Ge", "Ge", "Ge", "Ge", "Ge", "Ge", "Ge", "Ge", "Ge", "Ge", "Ge", "Ge", "Ge", "Ge", "Ge", "Ge", "Ge", "Ge", "Ge", "Ge", "Ge", "Ge", "Ge", "Ge", "Ge", "Ge", "Ge", "Ge", "Ge", "Ge", "Ge", "Ge", "Ge", "Ge", "Ge", "Ge", "Ge", "Ge", "Ge", "Ge", "Ge", "Ge", "Ge", "Ge", "Ge", "Ge", "Ge", "Ge", "Ge", "Ge", "Ge", "Ge", "Ge", "Ge", "Ge", "Ge", "Ge", "Ge", "Ge", "Ge", "Ge", "Ge", "Ge", "Ge", "Ge", "Ge", "Ge", "Ge", "Ge", "Ge", "Ge", "Ge", "Ge", "Ge", "Ge", "Ge", "Ge", "Ge", "Ge", "Ge", "Ge", "Ge", "Ge", "Ge", "Ge", "Ge", "Ge", "Ge", "Ge", "Ge", "Ge", "Ge", "Ge", "Ge", "Ge", "Ge", "Ge", "Ge", "Rh", "Ge", "Ge", "Sb", "Sb", "Ge", "Rh", "Sb", "Rh", "Rh", "Rh", "Rh", "Rh", "Rh", "Sb", "Sb", "Sb", "Sb", "Sb", "Sb", "Sb", "Sb", "Rh", "Rh", "Rh", "Rh", "Rh", "Rh", "Rh", "Rh", "Sb", "Sb", "Sb", "Sb", "Sb", "Sb", "Sb", "Sb", "Rh", "Rh", "Rh", "Rh", "Rh", "Rh", "Rh", "Rh"], "cartesian_positions_angstrom": [[4.031, 9.896, -15.64], [8.028, 3.913, -15.748], [4.024, 3.889, -15.668], [8.027, 9.982, -15.629], [5.989, 7.506, -14.4], [2.033, 7.499, -14.392], [6.007, 1.445, -14.441], [2.03, 1.451, -14.428], [8.025, 5.728, -13.845], [4.012, 5.794, -13.824], [4.022, 11.741, -13.851], [8.026, 2.72, -13.401], [4.021, 2.735, -13.274], [8.037, 11.808, -13.112], [8.025, 8.869, -13.167], [5.978, 10.42, -12.771], [2.058, 10.416, -12.773], [2.016, 4.405, -12.546], [6.011, 4.412, -12.549], [4.014, 7.281, -11.589], [8.025, 6.888, -11.542], [4.017, 10.224, -11.444], [4.017, 0.877, -11.411], [8.031, 1.484, -11.301], [8.031, 10.17, -11.001], [2.082, 6.242, -10.206], [5.945, 6.242, -10.204], [2.09, 1.828, -10.026], [5.943, 1.828, -10.026], [5.817, 10.102, -9.826], [2.218, 10.099, -9.825], [5.99, 4.065, -8.767], [2.04, 4.066, -8.767], [6.03, 8.049, -8.487], [2.001, 8.048, -8.486], [2.01, 12.062, -8.382], [6.02, 12.063, -8.38], [8.028, 4.023, -7.279], [4.014, 4.043, -7.227], [4.015, 8.024, -7.081], [8.028, 8.032, -7.076], [8.028, 12.051, -7.011], [4.015, 0.024, -7.001], [4.013, 2.073, -5.686], [4.014, 6.001, -5.7], [4.014, 10.03, -5.653], [0.001, 2.07, -5.701], [0.0, 5.985, -5.719], [0.0, 10.03, -5.647], [6.02, 10.033, -4.257], [6.02, 2.007, -4.257], [6.02, 6.02, -4.257], [2.007, 10.033, -4.257], [2.007, 2.007, -4.257], [2.007, 6.02, -4.257], [6.02, 12.04, -2.838], [6.02, 4.013, -2.838], [6.02, 8.027, -2.838], [2.007, 12.04, -2.838], [2.007, 4.013, -2.838], [2.007, 8.027, -2.838], [0.0, 8.027, -1.419], [0.0, 0.0, -1.419], [0.0, 4.013, -1.419], [4.013, 8.027, -1.419], [4.013, 0.0, -1.419], [4.013, 4.013, -1.419], [0.0, 10.033, 0.0], [0.0, 2.007, 0.0], [0.0, 6.02, 0.0], [4.013, 10.033, 0.0], [4.013, 2.007, 0.0], [4.013, 6.02, 0.0], [2.007, 6.02, 1.419], [2.007, 10.033, 1.419], [2.007, 2.007, 1.419], [6.02, 6.02, 1.419], [6.02, 10.033, 1.419], [6.02, 2.007, 1.419], [2.007, 8.027, 2.838], [2.007, 12.04, 2.838], [2.007, 4.013, 2.838], [6.02, 8.027, 2.838], [6.02, 12.04, 2.838], [6.02, 4.013, 2.838], [4.013, 4.013, 4.257], [4.013, 8.027, 4.257], [4.013, 0.0, 4.257], [8.027, 4.013, 4.257], [8.027, 8.027, 4.257], [8.027, 0.0, 4.257], [4.013, 6.03, 5.717], [4.014, 10.009, 5.686], [4.015, 2.02, 5.655], [8.031, 6.03, 5.711], [8.026, 10.009, 5.683], [8.024, 2.021, 5.654], [2.005, 2.033, 7.051], [6.02, 2.031, 7.059], [2.005, 9.97, 7.109], [6.022, 9.969, 7.112], [6.026, 6.054, 7.164], [2.005, 6.026, 7.171], [1.997, 12.046, 8.392], [6.023, 12.036, 8.4], [6.024, 4.013, 8.533], [2.006, 3.983, 8.56], [2.003, 8.014, 8.656], [6.027, 8.027, 8.685], [4.001, 12.013, 9.749], [0.006, 12.017, 9.772], [4.029, 3.993, 9.978], [8.015, 3.988, 9.988], [3.995, 8.034, 10.152], [0.022, 8.043, 10.177], [4.236, 1.883, 11.247], [7.792, 1.887, 11.282], [4.053, 10.223, 11.393], [7.993, 10.243, 11.441], [4.016, 5.919, 11.578], [8.023, 5.91, 11.584], [2.024, 1.83, 12.47], [2.038, 10.754, 12.77], [5.991, 10.949, 12.792], [5.981, 1.372, 12.841], [2.01, 5.368, 13.006], [6.012, 5.374, 13.02], [8.019, 7.862, 14.023], [4.021, 7.922, 14.01], [4.121, 1.974, 14.163], [2.033, 3.381, 14.513], [7.908, 1.775, 14.358], [5.987, 3.638, 14.769], [6.04, 9.47, 14.83], [1.983, 9.542, 14.875], [2.221, 0.447, 14.792], [2.001, 6.518, 15.291], [5.999, 6.542, 15.316], [4.057, 10.805, 15.893], [0.018, 4.813, 15.944], [3.963, 4.786, 15.946], [8.004, 10.794, 15.982], [2.018, 2.287, 17.068], [5.98, 2.283, 17.112], [6.021, 8.37, 17.23], [1.997, 8.396, 17.228], [3.968, 0.595, 17.773], [3.98, 6.602, 17.802], [8.01, 0.633, 17.833], [8.032, 6.6, 17.849], [4.02, 9.636, 18.494], [3.988, 3.544, 18.467], [8.012, 9.616, 18.544], [8.029, 3.558, 18.405], [1.991, 11.386, 19.119], [2.0, 5.322, 19.106], [5.998, 11.407, 19.112], [6.002, 5.32, 19.064], [3.988, 1.723, 20.315], [3.995, 7.741, 20.281], [8.021, 1.779, 20.341], [8.015, 7.717, 20.334], [1.996, 3.525, 20.959], [2.006, 9.499, 20.922], [6.003, 3.529, 20.918], [5.988, 9.508, 20.909], [1.971, 0.484, 21.62], [2.018, 6.475, 21.591], [6.026, 0.5, 21.604], [5.976, 6.472, 21.568]]}}, {"contact_face": "(100)", "contact_strains_percent": [3.4, -5.9], "area_angstrom2": 96.6, "formula": "Ge99Rh49Sb41", "electron_barrier_eV": 0.67, "hole_barrier_eV": -0.02, "interface_energy_J_per_m2": 0.69, "rough_electron_barriers_at_the_semiconductors_upper_and_lower_faces_from_the_field_in_its_middle_eV": [0.73, 0.61], "depth_of_the_deepest_atom_whose_bonding_differs_from_the_bulks_angstrom": 4.3, "k_mesh": [4, 2, 1], "largest_force_eV_per_angstrom": 0.099, "relaxation_settled": true, "thickest_mixed_layer_angstrom": 1.7, "contact_atoms": 90, "contact_atoms_over_3.6_angstrom_from_the_semiconductors": 56, "structure_from_the_learned_potential": {"lattice_angstrom": [[8.027, 0.0, 0.0], [0.0, 12.04, 0.0], [-1.97, 0.047, 39.98]], "species": ["Rh", "Rh", "Rh", "Rh", "Rh", "Rh", "Rh", "Rh", "Sb", "Sb", "Sb", "Sb", "Sb", "Sb", "Sb", "Sb", "Rh", "Rh", "Rh", "Rh", "Rh", "Rh", "Ge", "Ge", "Ge", "Ge", "Rh", "Rh", "Ge", "Ge", "Ge", "Sb", "Rh", "Ge", "Ge", "Ge", "Ge", "Ge", "Ge", "Ge", "Ge", "Ge", "Ge", "Ge", "Ge", "Ge", "Ge", "Ge", "Ge", "Ge", "Ge", "Ge", "Ge", "Ge", "Ge", "Ge", "Ge", "Ge", "Ge", "Ge", "Ge", "Ge", "Ge", "Ge", "Ge", "Ge", "Ge", "Ge", "Ge", "Ge", "Ge", "Ge", "Ge", "Ge", "Ge", "Ge", "Ge", "Ge", "Ge", "Ge", "Ge", "Ge", "Ge", "Ge", "Ge", "Ge", "Ge", "Ge", "Ge", "Ge", "Ge", "Ge", "Ge", "Ge", "Ge", "Ge", "Ge", "Ge", "Ge", "Ge", "Ge", "Ge", "Ge", "Ge", "Ge", "Ge", "Ge", "Ge", "Ge", "Ge", "Ge", "Ge", "Ge", "Ge", "Ge", "Ge", "Ge", "Ge", "Ge", "Ge", "Ge", "Ge", "Ge", "Ge", "Ge", "Rh", "Rh", "Rh", "Rh", "Rh", "Rh", "Rh", "Rh", "Sb", "Sb", "Sb", "Sb", "Sb", "Sb", "Sb", "Sb", "Rh", "Rh", "Rh", "Rh", "Rh", "Rh", "Rh", "Rh", "Sb", "Sb", "Sb", "Sb", "Sb", "Sb", "Sb", "Sb", "Rh", "Rh", "Rh", "Rh", "Rh", "Rh", "Rh", "Rh", "Sb", "Sb", "Sb", "Sb", "Sb", "Sb", "Sb", "Sb", "Rh", "Rh", "Rh", "Rh", "Rh", "Rh", "Rh", "Rh", "Sb", "Sb", "Sb", "Sb", "Sb", "Sb", "Sb", "Sb"], "cartesian_positions_angstrom": [[1.962, 7.387, -15.485], [5.978, 7.386, -15.483], [5.974, 1.378, -15.304], [1.964, 1.374, -15.308], [7.98, 3.742, -15.252], [7.983, 9.719, -15.26], [3.974, 3.749, -15.238], [3.972, 9.709, -15.251], [3.967, 6.243, -14.263], [7.987, 6.229, -14.268], [3.97, 0.113, -14.029], [7.974, 0.144, -13.993], [1.957, 9.051, -13.527], [5.993, 9.026, -13.51], [1.957, 3.228, -13.456], [5.984, 3.212, -13.448], [3.992, 10.305, -12.218], [7.973, 10.337, -12.211], [1.964, 0.826, -12.203], [8.007, 4.489, -12.179], [3.949, 4.52, -12.182], [5.944, 0.82, -12.154], [0.031, 7.074, -11.629], [3.923, 7.129, -11.626], [3.94, 2.207, -11.39], [7.997, 2.143, -11.302], [1.96, 8.277, -11.015], [6.004, 8.189, -11.01], [1.955, 10.74, -10.842], [1.97, 5.294, -10.8], [5.984, 10.689, -10.808], [5.981, 5.373, -10.664], [3.852, 0.258, -9.931], [6.089, 1.531, -9.644], [1.791, 1.638, -9.578], [1.999, 3.976, -8.648], [1.996, 8.586, -8.583], [6.027, 8.622, -8.587], [5.992, 3.787, -8.505], [6.076, 11.356, -8.333], [1.999, 11.227, -8.315], [4.028, -0.052, -7.113], [4.012, 8.128, -7.197], [8.025, 8.122, -7.18], [0.019, 4.065, -7.169], [3.964, 4.052, -7.153], [0.045, 11.966, -7.006], [4.004, 2.021, -5.729], [4.016, 6.091, -5.741], [4.014, 10.006, -5.632], [0.012, 2.045, -5.712], [-0.006, 6.086, -5.739], [0.003, 9.985, -5.594], [6.02, 10.033, -4.257], [6.02, 2.007, -4.257], [6.02, 6.02, -4.257], [2.007, 10.033, -4.257], [2.007, 2.007, -4.257], [2.007, 6.02, -4.257], [6.02, 12.04, -2.838], [6.02, 4.013, -2.838], [6.02, 8.027, -2.838], [2.007, 12.04, -2.838], [2.007, 4.013, -2.838], [2.007, 8.027, -2.838], [0.0, 8.027, -1.419], [0.0, 0.0, -1.419], [0.0, 4.013, -1.419], [4.013, 8.027, -1.419], [4.013, 0.0, -1.419], [4.013, 4.013, -1.419], [0.0, 10.033, 0.0], [0.0, 2.007, 0.0], [0.0, 6.02, 0.0], [4.013, 10.033, 0.0], [4.013, 2.007, 0.0], [4.013, 6.02, 0.0], [2.007, 6.02, 1.419], [2.007, 10.033, 1.419], [2.007, 2.007, 1.419], [6.02, 6.02, 1.419], [6.02, 10.033, 1.419], [6.02, 2.007, 1.419], [2.007, 8.027, 2.838], [2.007, 12.04, 2.838], [2.007, 4.013, 2.838], [6.02, 8.027, 2.838], [6.02, 12.04, 2.838], [6.02, 4.013, 2.838], [4.013, 4.013, 4.257], [4.013, 8.027, 4.257], [4.013, 0.0, 4.257], [8.027, 4.013, 4.257], [8.027, 8.027, 4.257], [8.027, 0.0, 4.257], [4.008, 6.02, 5.621], [4.011, 10.036, 5.749], [4.014, 1.998, 5.695], [8.021, 6.02, 5.621], [8.025, 10.036, 5.749], [8.027, 1.998, 5.696], [6.013, 6.006, 7.002], [2.0, 6.007, 7.001], [2.007, 1.928, 7.142], [6.02, 1.928, 7.142], [2.003, 10.043, 7.236], [6.017, 10.043, 7.236], [1.998, 7.935, 8.548], [6.011, 7.935, 8.548], [1.998, 3.966, 8.522], [6.011, 3.967, 8.522], [6.021, 0.008, 8.736], [2.007, 0.007, 8.736], [8.017, 4.96, 9.486], [4.003, 4.96, 9.486], [8.015, 7.479, 9.948], [4.002, 7.479, 9.948], [-0.0, 0.043, 10.273], [4.013, 0.043, 10.273], [2.003, 2.35, 10.912], [6.017, 2.35, 10.912], [8.023, 9.823, 11.441], [4.01, 9.823, 11.441], [4.011, 4.936, 11.875], [8.024, 4.936, 11.875], [8.022, 1.567, 12.294], [4.009, 1.567, 12.294], [8.019, 7.418, 12.475], [4.006, 7.418, 12.475], [6.016, 3.792, 12.799], [2.003, 3.792, 12.799], [6.017, 9.602, 12.773], [2.003, 9.602, 12.773], [6.015, 0.074, 13.452], [2.002, 0.074, 13.452], [2.002, 6.279, 13.703], [6.015, 6.279, 13.703], [4.009, 3.164, 14.454], [8.022, 3.164, 14.454], [4.01, 9.242, 14.505], [8.024, 9.242, 14.505], [8.03, 0.724, 15.419], [4.016, 0.724, 15.419], [8.027, 6.812, 15.545], [4.014, 6.812, 15.545], [2.004, 4.459, 15.697], [6.017, 4.459, 15.697], [6.018, 10.509, 15.671], [2.004, 10.509, 15.671], [6.018, 1.956, 16.702], [6.017, 8.046, 16.783], [2.004, 1.956, 16.702], [2.004, 8.046, 16.783], [8.023, 11.064, 17.419], [8.022, 5.001, 17.436], [4.01, 11.064, 17.419], [4.009, 5.001, 17.436], [8.02, 1.444, 18.52], [8.021, 7.455, 18.555], [4.008, 1.443, 18.52], [4.007, 7.455, 18.555], [6.016, 9.811, 18.687], [6.015, 3.74, 18.653], [2.003, 9.811, 18.688], [2.002, 3.74, 18.653], [6.015, 0.214, 19.792], [6.015, 6.19, 19.769], [2.001, 0.214, 19.793], [2.002, 6.19, 19.769], [8.023, 9.245, 20.452], [8.023, 3.177, 20.457], [4.009, 9.246, 20.452], [4.008, 3.177, 20.457], [8.028, 0.754, 21.6], [8.027, 6.78, 21.534], [4.011, 0.753, 21.6], [4.013, 6.78, 21.535], [6.018, 10.484, 21.707], [6.017, 4.427, 21.681], [2.004, 10.485, 21.711], [2.004, 4.428, 21.684], [6.015, 1.984, 22.859], [6.017, 8.038, 22.749], [2.003, 1.989, 22.865], [2.004, 8.037, 22.749], [8.021, 11.043, 23.531], [8.022, 4.996, 23.446], [4.007, 11.043, 23.531], [4.007, 4.996, 23.446]]}, "structure_relaxed_in_r2scan": {"lattice_angstrom": [[8.027, 0.0, 0.0], [0.0, 12.04, 0.0], [-1.971, 0.007, 40.0]], "species": ["Rh", "Rh", "Rh", "Rh", "Rh", "Rh", "Rh", "Rh", "Sb", "Sb", "Sb", "Sb", "Sb", "Sb", "Sb", "Sb", "Rh", "Rh", "Rh", "Rh", "Rh", "Rh", "Ge", "Ge", "Ge", "Ge", "Rh", "Rh", "Ge", "Ge", "Ge", "Sb", "Rh", "Ge", "Ge", "Ge", "Ge", "Ge", "Ge", "Ge", "Ge", "Ge", "Ge", "Ge", "Ge", "Ge", "Ge", "Ge", "Ge", "Ge", "Ge", "Ge", "Ge", "Ge", "Ge", "Ge", "Ge", "Ge", "Ge", "Ge", "Ge", "Ge", "Ge", "Ge", "Ge", "Ge", "Ge", "Ge", "Ge", "Ge", "Ge", "Ge", "Ge", "Ge", "Ge", "Ge", "Ge", "Ge", "Ge", "Ge", "Ge", "Ge", "Ge", "Ge", "Ge", "Ge", "Ge", "Ge", "Ge", "Ge", "Ge", "Ge", "Ge", "Ge", "Ge", "Ge", "Ge", "Ge", "Ge", "Ge", "Ge", "Ge", "Ge", "Ge", "Ge", "Ge", "Ge", "Ge", "Ge", "Ge", "Ge", "Ge", "Ge", "Ge", "Ge", "Ge", "Ge", "Ge", "Ge", "Ge", "Ge", "Ge", "Ge", "Ge", "Ge", "Rh", "Rh", "Rh", "Rh", "Rh", "Rh", "Rh", "Rh", "Sb", "Sb", "Sb", "Sb", "Sb", "Sb", "Sb", "Sb", "Rh", "Rh", "Rh", "Rh", "Rh", "Rh", "Rh", "Rh", "Sb", "Sb", "Sb", "Sb", "Sb", "Sb", "Sb", "Sb", "Rh", "Rh", "Rh", "Rh", "Rh", "Rh", "Rh", "Rh", "Sb", "Sb", "Sb", "Sb", "Sb", "Sb", "Sb", "Sb", "Rh", "Rh", "Rh", "Rh", "Rh", "Rh", "Rh", "Rh", "Sb", "Sb", "Sb", "Sb", "Sb", "Sb", "Sb", "Sb"], "cartesian_positions_angstrom": [[1.962, 7.403, -15.481], [5.981, 7.401, -15.481], [5.976, 1.39, -15.313], [1.974, 1.384, -15.304], [7.981, 3.731, -15.295], [7.983, 9.734, -15.282], [3.981, 3.74, -15.302], [3.974, 9.724, -15.27], [3.97, 6.262, -14.218], [7.986, 6.22, -14.252], [3.978, 0.134, -14.012], [7.98, 0.169, -14.004], [1.936, 9.063, -13.52], [6.013, 9.033, -13.5], [1.972, 3.21, -13.457], [5.966, 3.203, -13.457], [3.986, 10.314, -12.223], [7.978, 10.403, -12.2], [1.981, 0.818, -12.19], [7.998, 4.458, -12.278], [3.946, 4.456, -12.274], [5.952, 0.817, -12.158], [0.046, 7.017, -11.477], [3.931, 7.229, -11.542], [3.955, 2.196, -11.293], [7.993, 2.134, -11.278], [1.936, 8.354, -11.024], [6.044, 8.259, -11.015], [1.967, 10.787, -10.77], [2.0, 5.243, -10.867], [5.972, 10.734, -10.75], [5.948, 5.359, -10.72], [3.898, 0.236, -9.81], [6.11, 1.555, -9.625], [1.799, 1.634, -9.594], [2.001, 3.993, -8.683], [1.994, 8.59, -8.575], [6.024, 8.612, -8.571], [5.992, 3.832, -8.531], [6.064, 11.294, -8.296], [1.971, 11.214, -8.278], [4.008, -0.052, -7.077], [4.009, 8.104, -7.187], [8.024, 8.105, -7.178], [0.023, 4.057, -7.181], [3.961, 4.039, -7.161], [0.023, 11.989, -6.99], [4.004, 2.023, -5.715], [4.012, 6.069, -5.733], [4.013, 9.987, -5.628], [0.006, 2.056, -5.704], [-0.004, 6.071, -5.732], [0.001, 9.977, -5.598], [6.02, 10.033, -4.257], [6.02, 2.007, -4.257], [6.02, 6.02, -4.257], [2.007, 10.033, -4.257], [2.007, 2.007, -4.257], [2.007, 6.02, -4.257], [6.02, 12.04, -2.838], [6.02, 4.013, -2.838], [6.02, 8.027, -2.838], [2.007, 12.04, -2.838], [2.007, 4.013, -2.838], [2.007, 8.027, -2.838], [0.0, 8.027, -1.419], [0.0, 0.0, -1.419], [0.0, 4.013, -1.419], [4.013, 8.027, -1.419], [4.013, 0.0, -1.419], [4.013, 4.013, -1.419], [0.0, 10.033, 0.0], [0.0, 2.007, 0.0], [0.0, 6.02, 0.0], [4.013, 10.033, 0.0], [4.013, 2.007, 0.0], [4.013, 6.02, 0.0], [2.007, 6.02, 1.419], [2.007, 10.033, 1.419], [2.007, 2.007, 1.419], [6.02, 6.02, 1.419], [6.02, 10.033, 1.419], [6.02, 2.007, 1.419], [2.007, 8.027, 2.838], [2.007, 12.04, 2.838], [2.007, 4.013, 2.838], [6.02, 8.027, 2.838], [6.02, 12.04, 2.838], [6.02, 4.013, 2.838], [4.013, 4.013, 4.257], [4.013, 8.027, 4.257], [4.013, 0.0, 4.257], [8.027, 4.013, 4.257], [8.027, 8.027, 4.257], [8.027, 0.0, 4.257], [4.011, 6.037, 5.615], [4.011, 10.036, 5.754], [4.012, 1.998, 5.689], [8.024, 6.037, 5.615], [8.024, 10.036, 5.754], [8.025, 1.999, 5.689], [6.018, 6.103, 6.981], [2.004, 6.104, 6.98], [2.005, 1.972, 7.122], [6.018, 1.972, 7.122], [2.004, 10.065, 7.238], [6.018, 10.064, 7.238], [2.003, 7.98, 8.604], [6.016, 7.98, 8.604], [2.002, 4.071, 8.406], [6.016, 4.07, 8.407], [6.016, 0.056, 8.724], [2.003, 0.056, 8.724], [8.023, 4.9, 9.513], [4.009, 4.9, 9.513], [8.023, 7.426, 9.988], [4.009, 7.426, 9.988], [-0.004, 0.079, 10.255], [4.009, 0.079, 10.255], [2.001, 2.279, 10.937], [6.014, 2.278, 10.937], [8.02, 9.862, 11.444], [4.008, 9.862, 11.443], [4.008, 4.815, 11.898], [8.021, 4.815, 11.898], [8.021, 1.498, 12.407], [4.008, 1.498, 12.406], [8.023, 7.362, 12.52], [4.007, 7.362, 12.519], [6.014, 3.697, 12.853], [2.001, 3.696, 12.854], [6.014, 9.561, 12.756], [2.001, 9.561, 12.755], [6.014, 0.016, 13.422], [2.001, 0.016, 13.421], [2.002, 6.225, 13.67], [6.015, 6.227, 13.668], [4.008, 3.126, 14.502], [8.021, 3.126, 14.502], [4.007, 9.186, 14.495], [8.021, 9.186, 14.495], [8.022, 0.686, 15.465], [4.007, 0.685, 15.465], [8.021, 6.768, 15.579], [4.008, 6.768, 15.58], [2.001, 4.438, 15.718], [6.014, 4.44, 15.714], [6.014, 10.454, 15.68], [2.001, 10.455, 15.68], [6.014, 1.914, 16.716], [6.014, 8.001, 16.767], [2.002, 1.915, 16.718], [2.001, 8.002, 16.767], [8.021, 11.008, 17.42], [8.019, 4.958, 17.451], [4.007, 11.008, 17.421], [4.009, 4.958, 17.451], [8.021, 1.398, 18.549], [8.022, 7.425, 18.565], [4.008, 1.397, 18.554], [4.005, 7.424, 18.565], [6.015, 9.754, 18.678], [6.014, 3.688, 18.666], [2.0, 9.754, 18.681], [2.001, 3.693, 18.666], [6.016, 0.164, 19.788], [6.014, 6.159, 19.774], [1.999, 0.164, 19.79], [2.0, 6.163, 19.773], [8.02, 9.211, 20.464], [8.018, 3.144, 20.472], [4.008, 9.213, 20.462], [4.01, 3.145, 20.474], [8.02, 0.711, 21.61], [8.019, 6.742, 21.565], [4.009, 0.71, 21.607], [4.009, 6.744, 21.562], [6.014, 10.452, 21.716], [6.014, 4.404, 21.689], [2.0, 10.45, 21.718], [1.999, 4.402, 21.671], [6.015, 1.94, 22.851], [6.014, 8.006, 22.763], [2.0, 1.944, 22.854], [2.001, 8.002, 22.768], [8.024, 11.015, 23.559], [8.025, 4.964, 23.48], [4.004, 11.013, 23.556], [4.004, 4.965, 23.475]]}}], "notes_on_the_results": {"notes": ["at hole barriers under 0.02 eV the Fermi level is inside r²SCAN's own valence band, whose holes may hold the barrier up", "in 2 of its 3 cells the two crystals have mixed, so the interface isn't abrupt: the barrier there is that of the mixed layer found, and not of the contact's own crystal and face, and the interface energy includes the heat of that reaction, as far as this thin cell and short search let it go", "the search could add or remove atoms at the chemical potentials given, as if from a reservoir, and the interface energy includes what that gained; had the two crystals been their only source, with pure elements left over, the same cells would give 0.95 J/m², or less if those elements reacted in turn"]}, "run_times": ["structure search with the learned potential PET-MAD, 4 runs (141 to 189 atoms): 494 to 946 s each on 16 vCPUs (AMD EPYC, Intel Xeon).", "r²SCAN relaxation in our DFT code, 2 runs (141 to 170 atoms): 251 to 418 s each on 16 vCPUs (AMD EPYC).", "r²SCAN single point in our DFT code (141 atoms): 863 s on 16 vCPUs (AMD EPYC).", "r²SCAN single point in our DFT code, 2 runs (170 to 189 atoms): 151 to 316 s each on 60 vCPUs (Intel Xeon).", "r²SCAN relaxation in our DFT code (189 atoms): 223 s on 60 vCPUs (AMD EPYC)."]}